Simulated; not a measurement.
{"formula": "Be3Al2Si6O18", "space_group": "P6/mcc", "property": "the elastic constants, and the bulk, shear and Young's moduli", "method": {"name": "small strains, starting from the crystal as relaxed in r²SCAN", "program": "our DFT code", "run_in": "r²SCAN", "as_run": ["Our DFT code strained the relaxed crystal, in r²SCAN."], "in_general": "The cell is strained slightly along each independent direction, its atoms are relaxed, and the elastic constants are read from the stresses, in the ground state's own method and magnetic order. The moduli are Hill's means for a dense polycrystal at 0 K. They say how a perfect crystal gives at first, and nothing of when it yields or breaks. Our DFT code, VASP or ABINIT gives the forces and stresses, and our own scripts fit the constants to them. Outside our DFT code they also relax the atoms, and they correct VASP's stress for its cutoff."}, "notes": ["Our DFT code strained the relaxed crystal, in r²SCAN."], "structure": {"cell": {"a": 9.215, "c": 9.212}, "sites": [["Be", "6f", 0.5, 0, 0.25], ["Al", "4c", "1/3", "2/3", 0.25], ["Si", "12l", 0.1157, 0.3881, 0], ["O", "12l", 0.0738, 0.7633, 0], ["O", "24m", 0.1453, 0.4991, 0.1454]], "relaxed_in": "r²SCAN", "starting_structure": "a measured one from the Crystallography Open Database"}, "values": {"bulk_modulus_in_GPa": 186, "shear_modulus_in_GPa": 79, "Young's_modulus_in_GPa": 208}, "notes_on_the_results": {"notes": ["Elastic constants in GPa (atoms relaxed under strains of about 1%, x along a and y in the plane of a and b): C₁₁ = 313, C₁₂ = 132, C₁₃ = 124, C₃₃ = 289, C₄₄ = 65.7.", "A polycrystal, by Hill's mean: bulk modulus 186 GPa, shear modulus 79.0 GPa, Young's modulus 208 GPa, Poisson's ratio 0.31."]}, "run_times": {"this_calculation": ["Our DFT code, r²SCAN relaxation in a fixed cell for the elastic constants, 5 runs (58 atoms, 4×4×4 k-mesh): from 30 s (3 steps) to 3.8 min (7 steps) on 16 vCPUs, summing to 8.8 min."]}}